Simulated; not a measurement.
{"formula": "MnGa4", "space_group": "Im-3m", "property": "relaxed structure and ground state", "method": {"name": "LAK", "program": "VASP 6.6.1", "in_general": "The crystal is relaxed with density functional theory in VASP, a plane-wave PAW code, using LAK, a meta-GGA functional, with spin. DFT starts from a learned potential's guess (PET-MAD or PET-OMat) where that lies near the starting structure, and from the starting structure too where the guess goes far. A few collinear magnetic orders are tried wherever a moment survives, and the relaxation keeps the starting symmetry unless such an order lowers it. All this is at 0 K, for perfectly ordered crystals, without zero-point energy, spin–orbit coupling, a Hubbard U or long-range dispersion forces. VASP gives the energies, forces and stresses, and our own optimiser moves the atoms and the cell, with the stress corrected for the finite cutoff."}, "values": {"volume_Å3_per_atom": 18.68, "density_g_per_cm3": 5.94, "formation_energy_eV_per_atom": -0.055, "band_gap_eV": 0.0, "magnetic_order": "antiferromagnetic", "net_spin_moment_μB_per_formula_unit": 0.0, "largest_atomic_spin_moment_μB": 2.59}, "structure": {"cell": {"a": 5.716}, "sites": [["Mn", "2a", 0, 0, 0], ["Ga", "8c", 0.25, 0.25, 0.25]], "relaxed_in": "LAK", "starting_structure": "a calculated one from the Materials Project", "before_relaxation": {"space_group": "Im-3m", "cell": {"a": 5.544}, "sites": [["Mn", "2a", 0, 0, 0], ["Ga", "8c", 0.25, 0.25, 0.25]]}}, "notes_on_the_results": {"notes": ["Relaxed MnGa₄: space group Im-3m, 5 atoms in the primitive cell, 18.68 Å³ per atom, 5.94 g/cm³", "Neighbours: Mn has 8 Ga at 2.48 Å [cube]. Ga has 2 Mn at 2.48 Å (180° apart) and 6 Ga at 2.86 Å.", "Formation energy: −0.055 eV per atom, from antiferromagnetic δ-Mn (space group Im-3m, not its usual form) and α-Ga (space group Cmce).", "Magnetism: antiferromagnetic, with no net moment. Spins are opposed in all of the Mn–Mn pairs at 4.95 Å and in none at 5.72 Å. The spins form alternating (100) layers, 2.9 Å apart. The moments within atomic spheres, whose radii are about 0.4 of each atom's shortest bond and so grow with it, are Mn ±2.59 μB.", "This is the lowest state found from nine collinear starts. On the structure relaxed from parallel spins, rougher runs with fewer k-points give the states these energies in meV per Mn, by the share of Mn–Mn pairs that are opposed: this order (all at 4.91 Å and none at 5.67 Å), −298; half at 4.91 Å and 2/3 at 5.67 Å, −128; parallel (1.6 μB on Mn), 0; half at 4.91 Å and all at 5.67 Å, +6.6. With each relaxed and with the full k-points, this state lies 312 meV per Mn below parallel spins. The list leaves out the state without moments, which lies at +255.", "Band gap (LAK): none, so it is a metal. The density of states at the Fermi level, averaged over about 0.1 eV, is 0.21 per eV per atom."]}, "run_times": {"this_calculation": ["VASP, LAK single point, 14 runs: from 79 s (5 atoms, 4×4×4 k-mesh, spin-polarised, light settings) to 25 min (10 atoms, 108 k-points, spin-polarised, light settings) on 4 vCPUs, summing to 2.1 h.", "The learned potential PET-OMat, finite-difference Hessian to precondition DFT's relaxation, 3 runs: from 10 s to 12 s (both of those: 5 atoms) on 4 vCPUs (Intel Xeon), summing to 33 s.", "VASP, LAK relaxation, 2 runs (5 atoms, 6×6×6 k-mesh, spin-polarised): 6.7 min (3 steps) and 12 min (4 steps) on 4 vCPUs (AMD EPYC).", "VASP, LAK relaxation (10 atoms, 108 k-points, spin-polarised, 3 steps): 6.0 min on 16 vCPUs (Intel Xeon).", "VASP, LAK single point with band energies (10 atoms, 256 k-points, bands at 51 k-points, spin-polarised): 8.7 min on 16 vCPUs (Intel Xeon).", "Together these used 14 vCPU-hours."]}}